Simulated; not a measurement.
{"formula": "BaMgAu2", "space_group": "Pnma", "property": "Mössbauer parameters", "of": {"nucleus": "197Au"}, "method": {"name": "r²SCAN", "program": "dft", "known_error": "Those of linear gold(I) were 11 to 38% too small, and those of square-planar gold(III) up to 1.9 mm/s off, most of all where the measured one is near zero."}, "notes": ["Spin–orbit coupling is left out, which can move the gradients at and beside Au. In our tests it moved some heavy elements' by next to nothing, and Bi's in Bi₂Se₃ by over half.", "The line was fitted to shifts from −1.47 to +2.45 mm/s, so one outside that range may be further off."], "caution": "The crystal's structure or ground state is in some doubt; see the notes after the results.", "values": {"sites": {"Au1": {"isomer_shift_mm_per_s": null, "quadrupole_splitting_mm_per_s": 2.84, "Vzz_1e21_V_per_m2": 25.0, "asymmetry": 0.68, "Vzz_axis": "at 84° to its shortest bond (to Mg)"}, "Au2": {"isomer_shift_mm_per_s": null, "quadrupole_splitting_mm_per_s": 2.43, "Vzz_1e21_V_per_m2": 22.7, "asymmetry": 0.25, "Vzz_axis": "at 75° to its shortest bond (to Mg)"}}}, "structure": {"cell": {"a": 8.15, "b": 4.612, "c": 11.316}, "sites": [["Ba", "4c", 0.1479, 0.25, 0.1362], ["Mg", "4c", 0.4764, 0.25, 0.8973], ["Au", "4c", 0.1531, 0.25, 0.8108], ["Au", "4c", 0.2112, 0.25, 0.4315]], "relaxed_in": "r²SCAN", "starting_structure": "a guess, made by putting other elements into another crystal's structure, and relaxing or resizing it with learned potentials"}, "ground_state": {"method": "r²SCAN", "program": "dft", "energy_above_hull_meV_per_atom": 0, "magnetic_order": "none"}, "notes_on_the_results": {"notes": ["The parameters are for atoms at rest. Velocities are for the γ ray of 77.3 keV. The splitting has the sign of eQVzz, for the ground level's tabulated quadrupole moment Q of +547 mb (Stone, IAEA, INDC(NDS)-0833, 2021). A site's number counts its element's sites in the structure's order.", "At Au1 the isomer shift comes out as +6.14 mm/s.", "At Au2 the isomer shift comes out as +6.16 mm/s.", "By Löwdin's projections in the DFT code, Au1's d orbitals hold 9.77 electrons, and dxy + dx²−y² − (dxz + dyz)/2 − dz² is 0.00, with z along the axis of Vzz; Au2's d orbitals hold 9.78 electrons, and dxy + dx²−y² − (dxz + dyz)/2 − dz² is 0.00, with z along the axis of Vzz. These counts move charge from anions to cations, so they compare only between sites with like neighbours, and to about 0.03 electron. A positive imbalance makes Vzz more positive, but uneven p orbitals, which aren't counted, often outweigh it.", "The isomer shift is against a source in Pt, from the density at the nucleus by a straight line that is fitted to the measured shifts of 12 sites. It misses those by nearly a fifth of their range, so the shift isn't given as a value.", "The remaining notes are on the crystal's structure and ground state.", "Learned potentials relaxed some other structures of this formula and put them higher, and DFT didn't calculate them, so one may still be lower."]}, "run_times": {"this_property": ["r²SCAN single point with electric field gradients (16 atoms, 420 k-points): 3.1 min on 4 vCPUs (Intel Xeon).", "r²SCAN single point with electric field gradients on a coarser k-mesh as a check (16 atoms, 216 k-points): 78 s on 4 vCPUs (Intel Xeon).", "r²SCAN single point (16 atoms, 216 k-points): 29 s on 16 vCPUs (AMD EPYC).", "Together these used 25 vCPU-minutes."]}}